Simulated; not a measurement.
{"formula": "BaLa3Te4", "space_group": "Cmmm", "property": "optical response and colour of a metal", "method": {"name": "r²SCAN+rVV10", "program": "dft", "known_error": "In our tests on 21 metals, its reflectance near 633 nm missed the measured one by 4 percentage points in the median, but by 19 to 28 in copper, TiN and AuAl₂, and in an earlier test by 38 in VN."}, "notes": ["The spectrum is that of independent particles, without local fields or spin–orbit coupling. The free electrons' damping isn't calculated, but taken as 0.1 eV. The transitions between bands are smeared by 0.1 eV, and their lifetimes, which would smooth peaks and dips, are left out.", "A reflectance is a flat surface's at normal incidence, and the colour is that of its mirror reflection in daylight. They and ε are means over polarisations. The film is free-standing and has that mean ε, and the sunlight is AM1.5G. The sphere is far smaller than the wavelength, and a value for a range is a mean over photon energy. The dip is the lowest clear local minimum from 390 to 750 nm, and its place is only rough.", "r²SCAN+rVV10 misplaces the f levels of La, so the transitions from or to them are unreliable.", "The lowest plasmon is taken as the first energy at which ε₁ rises through zero with an ε₂ under 2, or under 5 if that zero is sharp. The strongest peak of energy loss can lie far higher. Over 8 eV ε₁ often grazes zero, so the plasmon can be many eV wide, and another zero could have counted. Its energy hasn't been tested against measurement."], "structure": {"cell": {"a": 9.364, "b": 13.155, "c": 4.62}, "sites": [["Ba", "2a", 0, 0, 0], ["La", "2b", 0.5, 0, 0], ["La", "4f", 0.25, 0.25, 0.5], ["Te", "4h", 0.2614, 0, 0.5], ["Te", "4i", 0, 0.2553, 0]], "relaxed_in": "r²SCAN+rVV10", "starting_structure": "a calculated one from the Alexandria database"}, "values": {"unscreened_plasma_energy_of_free_electrons_eV": 3.84, "least_unscreened_plasma_energy_over_polarisations_eV": 3.71, "polarisation_of_plasmon_and_onset": "none, as they are those of the mean ε", "lowest_plasmon_eV": 9.91, "interband_onset_eV": null, "reflectance_percent": {"450 nm": 17, "550 nm": 9, "633 nm": 20, "650 nm": 22}, "permittivity_at_633_nm": {"ε1": 0.58, "ε2": 2.9}, "dip_in_reflectance": {"wavelength_nm": 540, "reflectance_percent": 9}, "interband_ε2": {"0.5 eV": 9.2, "0.75 eV": 2.4, "1 eV": 1.6, "1.25 eV": 2.2, "1.5 eV": 2.5, "2 eV": 2.5, "3 eV": 2.0, "5 eV": 9.0}, "colour_CIELAB": {"L*": 40, "a*": 21, "b*": -12, "C*": 24}, "sunlight_absorbed_by_an_opaque_piece_percent": 59, "daylight_through_a_10_nm_film_percent": 82, "width_of_hyperbolic_range_eV": 0.0, "absorption_of_a_small_sphere_in_water_um2_per_um3": {"400 to 700 nm": 12, "700 to 1350 nm": 26}, "mean_interband_ε2_from_800_to_2500_nm": 2.7}, "ground_state": {"method": "r²SCAN+rVV10", "program": "dft", "energy_above_hull_meV_per_atom": 33, "magnetic_order": "none"}, "notes_on_the_results": {"notes": ["The free electrons' plasma energy is 3.84 eV (3.9 along a, 3.7 along b and 3.9 along c). The mean ε₁ first rises through zero at 1.62 eV, but with an ε₂ of 3.5 that is too damped to count as a plasmon. With such a loss a zero counts only if its width is under a fifth of its energy, and this one's width is 1.42 eV. The lowest zero that is sharp, or has little loss, is the plasmon at 9.91 eV.", "Up to 8 eV, the mean ε₂ of the transitions between bands has local peaks of 3.4 at 1.8 eV and 9.4 at 4.8 eV. It is already over 1 at 0.3 eV, the lowest energy that is looked at, so no onset is given. A clear window, in which it stays under 1 just above the plasmon, is looked for only where the plasmon lies under 5 eV.", "At 633 nm, depending on the polarisation, it reflects 18% along a, 20% along b and 21% along c, a contrast of 4 points by the unrounded values.", "Between 0.5 and 5 eV, a small sphere of it in water absorbs with its most prominent peak at 1.35 eV, where its cross-section for each volume is 49 μm² per μm³ and ε is −3.3 + 2.8i. The sphere's plasmon needs ε₁ near −3.5 and a small ε₂.", "From 6.24 eV to 6.33 eV, ε₁ is negative for one polarisation and positive for another, and that is the widest of several such stretches. But to count as hyperbolic it has to be larger in size than ε₂ in both, and no such range is 0.05 eV wide. Within that stretch it comes nearest at 6.27 eV, where ε is 0.31 + 7.8i along a, 0.25 + 7.6i along b and −0.33 + 8.3i along c."]}, "run_times": {"this_property": ["r²SCAN+rVV10 single point with independent-particle optics (8 atoms, 240 k-points, 120-point k-mesh for the optics, 172 bands, k·p interpolation between the k-points): 1.8 min on 4 vCPUs (AMD EPYC)."]}}